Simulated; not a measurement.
{"formula": "Ag4SF", "space_group": "P-1", "property": "Bader charges", "method": {"name": "r²SCAN, with Bader's analysis of the density", "program": "our DFT code", "known_error": "In our tests on over 100 crystals, our DFT code's and VASP's mean charges of an element differed by 0.01 e in the median, and by about 0.3 e at most, in perchlorates, where our DFT code's match a calculation with all the electrons."}, "notes": ["Sites are numbered by element in the order of the structure's list, and are given only where an element's atoms differ by 0.05 e or more.", "A Bader charge is not an oxidation state: in a salt it's usually smaller, and in an alloy it also counts how the atoms share the space.", "Our own script averages the atoms' charges, and gives any maximum of the density on a bond between two like atoms of a non-metal or metalloid to those atoms.", "The remaining notes are on the crystal's structure and ground state.", "r²SCAN puts Cu's and Ag's filled d levels too high, so such a compound's gap is typically 0.6 to 1.1 eV too narrow, and can close."], "structure": {"cell": {"a": 6.094, "b": 6.18, "c": 6.79, "alpha": 64.32, "beta": 73.22, "gamma": 63.03}, "sites": [["Ag", "2i", 0.0236, 0.2287, 0.1114], ["Ag", "2i", 0.0691, 0.2339, 0.6889], ["Ag", "2i", 0.3118, 0.8361, 0.4829], ["Ag", "2i", 0.3629, 0.7828, 0.0147], ["S", "2i", 0.2783, 0.3002, 0.2865], ["F", "2i", 0.3477, 0.4232, 0.7201]], "relaxed_in": "r²SCAN", "starting_structure": "a calculated one from the Alexandria database"}, "values": {"mean_charges_e": {"Ag": 0.37, "S": -0.72, "F": -0.76}, "charges_of_unlike_sites_e": {"Ag1": 0.29, "Ag2": 0.33, "Ag3": 0.52, "Ag4": 0.35}, "mean_basin_volumes_Å3": {"Ag": 17.5, "S": 20.0, "F": 12.1}}, "ground_state": {"method": "r²SCAN", "program": "our DFT code", "energy_above_hull_meV_per_atom": 29, "magnetic_order": "none"}, "run_times": {"this_property": ["Our DFT code, r²SCAN single point with Bader charges (12 atoms, 180 k-points): 10 s on 16 vCPUs (AMD EPYC)."]}}